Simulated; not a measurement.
{"formula": "LiNiPO4", "space_group": "Cmcm", "property": "electronic permittivity and Born charges", "method": {"name": "HSE06 perturbation theory, with the ions held, on the structure from r²SCAN+U (U = 2.4 eV on Ni), in its magnetic order", "program": "dft", "known_error": "In our tests of HSE06 on 15 magnetic insulators, beside four in which it gave no value or didn't finish, the electronic permittivity was typically 6% from the measured one, and no crystal's mean error was much over 10%, except in two compounds of Eu, whose values were 20 and 51% too high."}, "notes": ["The indices and the reflectance, at normal incidence, hold well below the gap and above the vibrations, and the polarisability is by Clausius and Mossotti's relation. A single permittivity is a mean over directions, and the single index and the reflectance follow from the mean electronic permittivity. The principal indices are listed lowest first, and the birefringence is their spread.", "Tensors have x along a and y in the plane of a and b, and a Born tensor is that of the atom at its site's listed position, with a row for each direction of the field. An element's sites are numbered in the structure's order.", "The structure's stability wasn't tested in HSE06.", "The remaining notes are on the crystal's structure and ground state.", "The measured crystal that matches it was made under high pressure, and may be only metastable at normal pressure.", "In our tests on oxides of divalent Mn or Ni, the gap in r²SCAN with a U was mostly too narrow, by up to 1.8 eV.", "r²SCAN+U can choose the wrong magnetic order, or give one to a crystal that really has none."], "values": {"electronic_permittivity": 3.06, "refractive_index": 1.75, "principal_refractive_indices": [1.732, 1.758, 1.759], "birefringence": 0.027, "reflectance_below_the_gap": 0.074, "electronic_polarisability_Å3_per_formula_unit": 6.5, "electronic_permittivity_tensor": [[3.09, 0, 0], [0, 3.1, 0], [0, 0, 3.0]], "born_charges_e": [{"site": "Li", "mean": 1.12, "tensor": [[1.07, 0, 0], [0, 1.15, 0], [0, 0, 1.16]]}, {"site": "Ni", "mean": 2.25, "tensor": [[2.27, 0, 0], [0, 2.28, 0.21], [0, -0.19, 2.19]]}, {"site": "P", "mean": 3.64, "tensor": [[3.86, 0, 0], [0, 3.73, 0], [0, 0, 3.33]]}, {"site": "O1", "mean": -1.67, "tensor": [[-1.16, 0, 0], [0, -1.97, -0.58], [0, -0.56, -1.89]]}, {"site": "O2", "mean": -1.83, "tensor": [[-2.44, 0.7, 0], [0.63, -1.61, 0], [0, 0, -1.45]]}]}, "measured": ["Measured on LiNiPO4 (Pnma): refractive index 1.713 (single crystal, at 632.8 nm, greatest principal value, Brewster angle).", "Measured on LiNiPO4 (Pnma): refractive index 1.709 (single crystal, at 632.8 nm, middle principal value, Brewster angle).", "Measured on LiNiPO4 (Pnma): refractive index 1.698 (single crystal, at 632.8 nm, least principal value, Brewster angle)."], "structure": {"cell": {"a": 5.376, "b": 8.143, "c": 6.11}, "sites": [["Li", "4c", 0, 0.3295, 0.25], ["Ni", "4a", 0, 0, 0], ["P", "4c", 0, 0.6491, 0.25], ["O", "8f", 0, 0.2462, 0.5443], ["O", "8g", 0.2308, 0.531, 0.25]], "relaxed_in": "r²SCAN+U (U = 2.4 eV on Ni)", "starting_structure": "a measured one from the Crystallography Open Database"}, "ground_state": {"method": "r²SCAN+U", "program": "dft", "energy_above_hull_meV_per_atom": 0, "magnetic_order": "antiferromagnetic"}, "run_times": {"this_property": ["HSE06 single point (28 atoms, 12 k-points, spin-polarised): 18 s on 16 vCPUs (AMD EPYC).", "HSE06 DFPT permittivity and Born charges with their ground state (28 atoms, 12 k-points, further k-points of its own for the field's response, spin-polarised): 3.2 min on 16 vCPUs (AMD EPYC).", "Together these used 56 vCPU-minutes."]}}